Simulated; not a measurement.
{"formula": "CaSn", "space_group": "Cmcm", "property": "plasma frequency and Fermi velocity", "method": {"name": "r²SCAN", "program": "The DFT code and BoltzTraP2 26.3.1", "known_error": "In our tests on 28 metals, its plasma frequencies missed the measured ones by 13% in the median and were mostly too high, most of all in the magnets Fe and FeSn, at 1.7 and 2.6 times the measured."}, "notes": ["BoltzTraP2 interpolated the bands from 288 irreducible k-points. The sums over the Fermi surface are at 300 K, without spin–orbit coupling. The plasma frequency is Drude's, unscreened. All electrons are taken to have one mean free path λ, which isn't calculated. Correlations that make electrons heavier are left out."], "structure": {"cell": {"a": 4.818, "b": 11.521, "c": 4.37}, "sites": [["Ca", "4c", 0, 0.1335, 0.25], ["Sn", "4c", 0, 0.4155, 0.25]], "relaxed_in": "r²SCAN", "starting_structure": "a calculated one from the Materials Project"}, "values": {"plasma_frequency_eV": 2.92, "rms_fermi_velocity_1e5_m_per_s": 4.95, "resistivity_times_mean_free_path_1e-16_ohm_m2": 31.7, "lowest_plasma_frequency_eV": 2.31, "highest_plasma_frequency_eV": 3.23, "resistivity_times_mean_free_path_along_best_axis_1e-16_ohm_m2": 25.0, "resistivity_times_mean_free_path_along_worst_axis_1e-16_ohm_m2": 45.8}, "ground_state": {"method": "r²SCAN", "program": "dft", "energy_above_hull_meV_per_atom": 0, "magnetic_order": "none"}, "notes_on_the_results": {"notes": ["The plasma frequency is 3.23 eV along c, 3.13 along a and 2.31 along b, with a root mean square of 2.92.", "The resistivity times λ is 25.0 × 10⁻¹⁶ Ω m² along c, 30.4 along a and 45.8 along b, with a harmonic mean of 31.7."]}, "run_times": {"this_property": ["r²SCAN single point with band energies, 3 runs (4 atoms, 420 k-points): from 6 s (bands at 106 k-points) to 9 s (bands at 320 k-points) on 4 vCPUs (AMD EPYC), summing to 23 s.", "BoltzTraP2, band interpolation and Boltzmann transport, 2 runs (4 atoms, 3 bands): 4 s (106 irreducible k-points) and 4 s (288 irreducible k-points) on 4 vCPUs (Intel Xeon).", "Together these used 2.1 vCPU-minutes."]}}